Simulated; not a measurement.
{"formula": "Li2PbGeS4", "space_group": "I-42m", "property": "relaxed structure and ground state", "method": {"name": "vdW-DF3-opt2", "program": "VASP 6.6.1", "in_general": "The crystal is relaxed with density functional theory in VASP, a plane-wave PAW code, using vdW-DF3-opt2, a nonlocal van der Waals functional, with spin. DFT starts from a learned potential's guess (PET-MAD or PET-OMat) where that lies near the starting structure, and from the starting structure too where the guess goes far. A few collinear magnetic orders are tried wherever a moment survives, and the relaxation keeps the starting symmetry unless such an order lowers it. All this is at 0 K, for perfectly ordered crystals, without zero-point energy, spin–orbit coupling or a Hubbard U. VASP gives the energies, forces and stresses, and our own optimiser moves the atoms and the cell, with the stress corrected for the finite cutoff.", "caveats": ["Spin–orbit coupling, which is left out, may narrow this gap. In our tests on 186 insulators with lead, pooled over methods from PBE and r²SCAN to hybrids and G₀W₀, it took 0.3 eV off the gap in the median, and up to 1.4."]}, "values": {"volume_Å3_per_atom": 20.68, "density_g_per_cm3": 4.23, "formation_energy_eV_per_atom": -0.881, "band_gap_eV": 2.16, "least_direct_gap_eV": 2.25, "magnetic_order": "none"}, "structure": {"cell": {"a": 6.512, "c": 7.804}, "sites": [["Li", "4d", 0, 0.5, 0.25], ["Pb", "2a", 0, 0, 0], ["Ge", "2b", 0, 0, 0.5], ["S", "8i", 0.1989, 0.1989, 0.3363]], "relaxed_in": "vdW-DF3-opt2", "starting_structure": "a measured one from the Crystallography Open Database", "before_relaxation": {"space_group": "I-42m", "cell": {"a": 6.522, "c": 7.76}, "sites": [["Li", "4d", 0, 0.5, 0.25], ["Pb", "2a", 0, 0, 0], ["Ge", "2b", 0, 0, 0.5], ["S", "8i", 0.197, 0.197, 0.3376]]}}, "measured": ["Measured at an unlisted temperature: a = 6.522 Å and c = 7.760 Å (Aitken et al., Chemistry of Materials, 2001; COD 4002652). The relaxed volume is 0.3% larger. In the measured cell, the relaxed fractional coordinates put every atom within 0.02 Å of its measured place."], "notes_on_the_results": {"notes": ["Relaxed Li₂PbGeS₄: space group I-42m, 8 atoms in the primitive cell, 20.68 Å³ per atom, 4.23 g/cm³", "Neighbours: Li has 4 S at 2.44 Å [LiS₄, with angles of 94 and 148°]. Pb has 8 S (4 at 3.05 and 4 at 3.20 Å) [PbS₈ triangular dodecahedron]. Ge has 4 S at 2.23 Å [GeS₄ tetrahedron]. S has 1 Ge at 2.23 Å, 2 Li at 2.44 Å and 2 Pb at 3.05 and 3.20 Å. The shortest Li–Pb distance is 3.80 Å, Li–Ge 3.80 Å, Li–Li 3.90 Å and Pb–Ge 3.90 Å.", "Formation energy: −0.881 eV per atom, from bcc Li (space group Im-3m), fcc Pb (space group Fm-3m), Ge (space group Fd-3m) and orthorhombic S₈ (space group Fddd).", "Magnetism: no moments survive from a start with parallel spins.", "Band gap (vdW-DF3-opt2): 2.16 eV, indirect, from the zone-boundary point k = (0.5, 0, 0.5) to a point near k = (0.29, 0.29, 0.57). The least direct gap is 2.25 eV, at a point near k = (0.7, 0, 0.17). Spin–orbit coupling, which is left out, may narrow this gap. In our tests on 186 insulators with lead, pooled over methods from PBE and r²SCAN to hybrids and G₀W₀, it took 0.3 eV off the gap in the median, and up to 1.4. Here k is in the reciprocal axes of the conventional cell."]}, "run_times": {"this_calculation": ["The learned potential PET-MAD, first guess at the structure, which DFT may not use (8 atoms): 10 s on 4 vCPUs (Intel Xeon).", "VASP, vdW-DF3-opt2 single point (8 atoms, 3×3×3 k-mesh, spin-polarised, light settings): 24 s on 16 vCPUs (AMD EPYC).", "The learned potential PET-OMat, finite-difference Hessian to precondition DFT's relaxation, 2 runs (8 atoms): 11 s each on 4 vCPUs (AMD EPYC).", "VASP, vdW-DF3-opt2 relaxation, 2 runs (8 atoms): 84 s (5×5×5 k-mesh, 3 steps) and 2.2 min (3×3×3 k-mesh, 4 steps) on 16 vCPUs (Intel Xeon).", "VASP, vdW-DF3-opt2 single point with band energies (8 atoms, 75 k-points, bands at 135 k-points): 93 s on 16 vCPUs (AMD EPYC).", "Together these used 91 vCPU-minutes."]}}